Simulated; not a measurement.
{"formula": "Fe2As", "space_group": "P4/nmm", "property": "relaxed structure and ground state", "method": {"name": "vdW-DF-cx", "program": "VASP 6.6.1", "in_general": "The crystal is relaxed with density functional theory in VASP, a plane-wave PAW code, using vdW-DF-cx, a nonlocal van der Waals functional, with spin. DFT starts from a learned potential's guess (PET-MAD or PET-OMat) where that lies near the starting structure, and from the starting structure too where the guess goes far. A few collinear magnetic orders are tried wherever a moment survives, and the relaxation keeps the starting symmetry unless such an order lowers it. All this is at 0 K, for perfectly ordered crystals, without zero-point energy, spin–orbit coupling or a Hubbard U. VASP gives the energies, forces and stresses, and our own optimiser moves the atoms and the cell, with the stress corrected for the finite cutoff.", "caveats": ["This functional's exchange is a GGA's, which makes a magnetic insulator's gap far too narrow, or closes it. In our test rev-vdW-DF2 gave NiCl₂ 1.0 eV, where HSE06 gave 4.2."]}, "notes": ["This functional's exchange is a GGA's, which makes a magnetic insulator's gap far too narrow, or closes it. In our test rev-vdW-DF2 gave NiCl₂ 1.0 eV, where HSE06 gave 4.2."], "structure": {"origin_choice": 2, "cell": {"a": 3.564, "c": 5.798}, "sites": [["Fe", "2a", 0.75, 0.25, 0], ["Fe", "2c", 0.25, 0.25, 0.3285], ["As", "2c", 0.25, 0.25, 0.7328]], "relaxed_in": "vdW-DF-cx", "starting_structure": "a measured one from the Crystallography Open Database", "before_relaxation": {"space_group": "P4/nmm", "origin_choice": 2, "cell": {"a": 3.627, "c": 5.973}, "sites": [["Fe", "2a", 0.75, 0.25, 0], ["Fe", "2c", 0.25, 0.25, 0.33], ["As", "2c", 0.25, 0.25, 0.735]]}}, "values": {"volume_Å3_per_atom": 12.28, "density_g_per_cm3": 8.41, "formation_energy_eV_per_atom": -0.109, "band_gap_eV": 0.0, "magnetic_order": "antiferromagnetic", "net_spin_moment_μB_per_formula_unit": 0.0, "largest_atomic_spin_moment_μB": 2.07}, "measured": ["Measured at an unlisted temperature: a = 3.627 Å and c = 5.973 Å (Arkiv foer Kemi, Mineralogi och Geologi, B 12, 1, 1935; COD 1011298). Cells that old were often given in kX units, and so may be 0.2% too short. The relaxed volume is 6.3% smaller. In the measured cell, the relaxed fractional coordinates put every atom within 0.02 Å of its measured place."], "notes_on_the_results": {"notes": ["Relaxed Fe₂As: space group P4/nmm, 6 atoms in the primitive cell, 12.28 Å³ per atom, 8.41 g/cm³", "Neighbours: Fe1 has 4 As at 2.36 Å and 8 Fe (4 at 2.52 and 4 at 2.61 Å) [FeAs₄ tetrahedron, angles 98 to 115°]. Fe2 has 5 As (1 at 2.34 and 4 at 2.55 Å) and 4 Fe at 2.61 Å. As has 9 Fe (1 at 2.34, 4 at 2.36 and 4 at 2.55 Å).", "DFT ends in this structure both from the starting structure and from a learned potential's guess.", "Formation energy: −0.109 eV per atom, from ferromagnetic bcc Fe (space group Im-3m) and grey As (space group R-3m).", "Magnetism: antiferromagnetic, with no net moment. Spins are parallel out to 2.61 Å, and opposed in all of the Fe2–Fe2 pairs at 3.21 Å and in none of the Fe1–Fe1 pairs at 3.56 Å. The spins form (001) layers 2.0 Å apart, three up and three down. The moments within atomic spheres, whose radii are about 0.4 of each atom's shortest bond and so grow with it, are Fe1 ±1.17, Fe2 ±2.07 μB.", "This is the lowest state found from 20 collinear starts. On the structure relaxed from parallel spins, rougher runs with fewer k-points give the states these energies in meV per Fe, by the share of pairs that are opposed: this order (none of Fe1–Fe1 at 2.54 Å, none of Fe1–Fe2 at 2.57 Å and all of Fe2–Fe2 at 3.28 Å), −7.5; parallel, 0; 1/4 of Fe1–Fe1 at 2.54 Å, 1/4 of Fe1–Fe2 at 2.57 Å and half of Fe2–Fe2 at 3.28 Å, +43; all of Fe1–Fe1 at 2.54 Å, half of Fe1–Fe2 at 2.57 Å and none of Fe2–Fe2 at 3.28 Å (0.2 to 2.1 μB on Fe), +122. With each relaxed and with the full k-points, this state lies 10.8 meV per Fe below parallel spins. The list leaves out further states, from +49 up.", "Band gap (vdW-DF-cx): none, so it is a metal. The density of states at the Fermi level, averaged over about 0.1 eV, is 0.95 per eV per atom."]}, "run_times": {"this_calculation": ["VASP, vdW-DF-cx single point, 31 runs: from 29 s (6 atoms, 300 k-points, light settings) to 1.8 h (12 atoms, 192 k-points, spin-polarised, light settings) on 16 vCPUs, summing to 6.6 h.", "VASP, vdW-DF-cx single point (24 atoms, 128 k-points, spin-polarised, light settings): 13 min on 32 vCPUs (AMD EPYC).", "The learned potential PET-OMat, finite-difference Hessian to precondition DFT's relaxation, 6 runs: from 8 s (12 atoms) to 15 s (6 atoms) on 4 vCPUs, summing to 63 s.", "VASP, vdW-DF-cx relaxation, 6 runs (spin-polarised): from 8.2 min (6 atoms, 256 k-points, 5 steps) to 55 min (12 atoms, 150 k-points, 6 steps) on 16 vCPUs, summing to 2.3 h.", "VASP, vdW-DF-cx single point with band energies (12 atoms, 324 k-points, bands at 102 k-points, spin-polarised): 20 min on 16 vCPUs (Intel Xeon).", "Together these used 154 vCPU-hours."]}}